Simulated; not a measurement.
{"formula": "Ba2NiOsO6", "space_group": "P-3m1", "property": "plasma frequency and Fermi velocity", "method": {"name": "r²SCAN+U (U = 2.4 eV on Ni)", "program": "The DFT code and BoltzTraP2 26.3.1", "known_error": "In our tests on 28 metals, its plasma frequencies missed the measured ones by 13% in the median and were mostly too high, most of all in the magnets Fe and FeSn, at 1.7 and 2.6 times the measured."}, "notes": ["BoltzTraP2 interpolated the bands from 183 irreducible k-points. The sums over the Fermi surface are at 300 K, without spin–orbit coupling. The plasma frequency is Drude's, unscreened. All electrons are taken to have one mean free path λ, which isn't calculated. Correlations that make electrons heavier are left out.", "These figures depend on the U, and this method can leave a real Mott insulator metallic.", "These are the figures of the magnetic order that is given, and can change much with that order.", "The remaining notes are on the crystal's structure and ground state.", "The magnetic orders were compared without spin–orbit coupling, which is strong on Os, and can change which is lowest.", "r²SCAN+U can choose the wrong magnetic order, or give one to a crystal that really has none."], "caution": "Some of these results are doubtful; see the notes after them.", "values": {"plasma_frequency_eV": 0.75, "rms_fermi_velocity_1e5_m_per_s": 0.75, "resistivity_times_mean_free_path_1e-16_ohm_m2": 80.3, "lowest_plasma_frequency_eV": 0.12, "highest_plasma_frequency_eV": 0.92, "resistivity_times_mean_free_path_along_best_axis_1e-16_ohm_m2": 54.4, "resistivity_times_mean_free_path_along_worst_axis_1e-16_ohm_m2": null, "spin_polarisation_of_current_percent": 62}, "structure": {"cell": {"a": 5.742, "c": 14.095}, "sites": [["Ba", "2c", 0, 0, 0.2489], ["Ba", "2d", "1/3", "2/3", 0.0901], ["Ba", "2d", "1/3", "2/3", 0.4032], ["Ni", "1a", 0, 0, 0], ["Ni", "2d", "1/3", "2/3", 0.6516], ["Os", "1b", 0, 0, 0.5], ["Os", "2d", "1/3", "2/3", 0.8417], ["O", "6i", 0.1588, 0.8412, 0.5772], ["O", "6i", 0.1722, 0.8278, 0.9166], ["O", "6i", 0.5145, 0.4855, 0.2449]], "relaxed_in": "r²SCAN+U (U = 2.4 eV on Ni)", "starting_structure": "a measured one from the Crystallography Open Database"}, "ground_state": {"method": "r²SCAN+U", "program": "dft", "energy_above_hull_meV_per_atom": 0, "magnetic_order": "ferrimagnetic", "kind_of_order_is_decided_in_this_method": false}, "notes_on_the_results": {"notes": ["The plasma frequency is 0.92 eV in the ab plane and 0.12 along c, with a root mean square of 0.75.", "The resistivity times λ is 54.4 × 10⁻¹⁶ Ω m² in the ab plane and 1800 along c, with a harmonic mean of 80.3. A product of over 999 isn't given as a value, since it is only rough, and the k-mesh's noise can make it far too low.", "The mean plasma frequency is 0.68 eV for the majority spin and 0.33 eV for the minority spin, which add in squares. In these sums the two spins have 0.33 and 0.19 states per eV and atom, with root-mean-square velocities of 0.85 and 0.54 × 10⁵ m/s. With one relaxation time, the current's spin polarisation is 62%, in favour of the majority spin.", "A plasma frequency under 0.2 eV may be mostly the k-mesh's noise.", "The remaining notes are on the crystal's structure and ground state.", "The magnetic order is undecided, since the lowest states are too close to rank with confidence.", "The Os ions lie on a symmetry axis and, by a rough count from the net moment, may have their d level partly filled. Uniform strains that split it led to no clearly lower state, but no run started from a Jahn–Teller distortion that alternates from ion to ion. So r²SCAN+U could have missed a gap that needs such a distortion, or an order of the orbitals or charges.", "The ground state's Fermi level lies about 0.2 eV below a gap of about 0.5 eV, with 3 holes between them for every 30 atoms.", "The crystal comes out as a metal with its U, which suits insulators: a U favours moments, and an order of charges or orbitals that would open a gap can be missed.", "Spin–orbit coupling takes the ground state's density of states at the Fermi level from 0.53 to 0.37 per eV per atom. So large a change may come from a sharp peak, and is then unreliable."]}, "run_times": {"this_property": ["r²SCAN+U single point with band energies, 5 runs (30 atoms, 243 k-points, spin-polarised): from 40 s (bands at 31 k-points) to 2.3 min (bands at 320 k-points) on 16 vCPUs (AMD EPYC), summing to 7.4 min.", "BoltzTraP2, band interpolation and Boltzmann transport, 3 runs (30 atoms, 9 bands): from 2 s (183 irreducible k-points) to 3 s (69 irreducible k-points) on 4 vCPUs (AMD EPYC), summing to 8 s.", "Together these used 2.0 vCPU-hours."]}}